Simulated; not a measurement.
{"title": "Selective deposition: a molecule's loss from a full layer of CF₃COOH [trifluoroacetic acid] on amorphous Si₃N₄ with 4.3 NH₂ and 4.3 NH per nm², by H₂O [water]", "notation": "A star marks what is bound to the surface. Where an atom or a bond is called the face's, it may be the layer's.", "scope": "Only a few sorts of loss were searched, and “the by-product” is whatever leaves the layer. No other isomer of what leaves was searched.", "series": [{"series": "Selective deposition: a molecule's loss from a layer of CF₃COOH [trifluoroacetic acid] on each surface, by H₂O [water]", "what_changes": "the surface"}, {"series": "Selective deposition: a molecule's loss from a layer of each inhibitor on amorphous Si₃N₄ with 4.3 NH₂ and 4.3 NH per nm², by H₂O [water]", "what_changes": "the inhibitor"}, {"series": "Selective deposition: a molecule's loss from a layer of CF₃COOH [trifluoroacetic acid] on amorphous Si₃N₄ with 4.3 NH₂ and 4.3 NH per nm², by each co-reactant", "what_changes": "the co-reactant"}], "method": {"slab": "The slab was cut from a glass that learned NEP potentials quenched from the melt, and that r²SCAN+rVV10 relaxed to zero stress. Its lower part is held, and the cut bonds there are capped with H. The learned PET-MAD-S 1.6 annealed both the glass and the slab's top, and r²SCAN+rVV10 then chose among several forms. It carries a layer of C₂O₂F₃ from CF₃COOH, held by O–Si bonds, in place of some of the face's NH₂ (CF₃COOH + NH₂* → C₂O₂F₃* + NH₃), with 4 in the cell, or 3.4 per nm². Learned potentials proposed that packing, and it's full by our own criterion. For each sort of loss up to three molecules were tried, from the half that the potential finds better held (or the nearest pairs, for a disulfide), and the easiest is given. A weaker one may go sooner, and the last ones later. For this record DFT relaxed all but the 39 held atoms of the slab's 121 (Si₃₁C₈H₂₀N₄₂O₈F₁₂), in a periodic cell of 10.73 by 10.87 Å at 87° (1.16 nm²) that is 27.5 Å high.", "dft": "Plane-wave PAW DFT, with a cutoff of 570 eV (around which the plane waves fade out), the Γ point alone, Gaussian smearing of 0.01 eV and a dipole correction. Each gas is one molecule in a box, at the same cutoff. Structures were converged on r²SCAN+rVV10's own forces, to 0.03 eV/Å unless a doubt says otherwise, by our optimiser, in which a learned potential only chooses the next point. Each energy is then a single point with a search for lower electronic states, magnetic ones included. The values in HSE06-D3(BJ), optB88-vdW, rev-vdW-DF2 and ωB97M-V are such single points on r²SCAN+rVV10's structures, and not those methods' own minima or saddles.", "search_for_poses": "The bound state is the lowest unreacted one that the searches for reactions met, so only places near the reacting sites were tried.", "search_for_reactions": "The sorts of reaction were chosen by rule, from the molecule's groups and the face's sites. Each was searched with the potential PET-MAD (PET-MAD-S 1.6, learned from r²SCAN without spin), with D3(BJ) added, from many docked starts at a few sites of each kind, by climbing from half-made bonds and by driving them. DFT followed the likeliest paths of the likeliest sorts, going by their tops and by how firmly their products are held. A product is its own path's, and a lower one may lie at another site. A saddle has a negative curvature in DFT, and was followed down on both sides. No barrier was searched for between the gas, the bound state and a path's own start. A lower path, or another reaction altogether, may exist.", "warnings": "The optimiser's points go through the program's interface for dynamics, which can warn of a trajectory's energy whenever the search jumps to an unrelated structure. A real change of electronic state at a given structure shows against its single point, and is then listed as a doubt.", "states": "All of these are r²SCAN+rVV10's, unless a key names another method. An atom's number is its place in the cell, and a bonded neighbour is any atom within about 1.3 times the sum of the covalent radii, which at a saddle can be a mere contact. Energies count from the surface before the step, with any arriving gas far away. An imaginary wavenumber is from DFT's curvature along a direction that the optimiser's model gave, so its size is a lower limit. A slab's gap and edges are those of the whole thin slab at its k-points, surface states and underside included, so they aren't the material's own. Where a molecule has no bound empty level, its LUMO is a state of its box. The dipole is the whole cell's, and is positive where its positive end is on top. Lists of vibrations hold the other atoms still, and so can give a smaller imaginary one. Positions are those of the molecule and the atoms that hold it, with the vacuum along +z."}, "known_errors": ["This method's transition states missed our check against measurements: r²SCAN+rVV10 put 18 of 19, mostly of small molecules on silicon and metals, lower against the gas than experiments do, and was off by 0.38 eV on average (76% of their mean size, or 3.7 decades in a rate at 250 °C), and rev-vdW-DF2 by 0.30 eV (59%). A second check judged r²SCAN+rVV10's mean errors by pass marks that we fixed beforehand. Its measurements are mostly of small molecules, and its desorptions mostly of weakly bound ones, near 200 K. The 55 free-energy barriers to desorption from metals were 22% off, mostly too high, which passes, but is no better than guessing one value for all (rev-vdW-DF2 was 30% off, mostly too low, and misses). Without Au and Ag r²SCAN+rVV10's error is 32%, which would miss. The 31 on bare oxides and graphite were 18% off, which passes (rev-vdW-DF2 was 29% off, and misses). The 20 prefactors of desorption were 1.5 decades off, mostly too high, which only just passes, but is no better than guessing one value for all. The 16 free-energy barriers to a first reaction on metals were 26% off, mostly too low, which misses (rev-vdW-DF2 was 26% off, mostly too low, and misses). The 14 free-energy barriers to a layer's decomposition on metals were 51% off, mostly too high, which misses, and is no better than guessing one value for all (rev-vdW-DF2 was 50% off, and misses). The worst was four times too high, in a perfect layer that left its fragments no free site, and 3 more layers gave no value. The 10 chances that a precursor reacts at a collision were 4.2 decades off, too high in 8, which misses, and is no better than guessing one value for all (rev-vdW-DF2 was 4.0 decades off, too high in 8, and misses). About half of those references are our estimates from the dose that saturates a face, whereas the calculation is for its best site. The 12 chances that H₂ or CH₄ reacts at a collision with a metal were 1.6 decades off, too high in 12, which passes (rev-vdW-DF2 was 1.0 decades off, too high in 10, and passes). The 43 full layers' densities were 27% off, which misses. On metals the outcome was right for 42 of 43 molecules that react on heating, and 18 of 27 that leave whole, which misses. Another 5 of its slowest cases hadn't ended. No rate was checked for a precursor of Mo, Ru or Hf, on a native oxide, or for any precursor on a layer.", "Outside the rates, energies are electronic ones, extrapolated to no smearing, with no zero-point, thermal or entropy terms and no spin–orbit coupling. They hold for this slab and coverage, and the slab's size wasn't varied for this case.", "The layer is one small, perfect patch, and its neighbours' rearranging adds noise to every energy. A molecule beside a gap, a step or an earlier loss may go much sooner. One that has made further bonds to the face or to its neighbours, which this layer leaves out, may go much later.", "These are calculated steps on ideal slabs, and no forecast of whether or where a film grows, even where the methods agree. A rule that we built on such steps called 22 of 50 published cases of selective deposition rightly (44%), where always saying “no selectivity” gets 25.", "The Si₃N₄ slab isn't in its lowest form. The values here count from the slab as it was prepared, unless they say otherwise."], "doubts": ["This is one patch of 1.2 nm² of one glass, whose sites differ from each other and from other patches'. Its top has tetrahedra that share an edge, which may be unusually reactive.", "Some of these results are doubtful; see the notes after them."], "binding": {"value": {"quantity": "adsorption energy, which is negative where it binds. With its sign turned it's the barrier to desorption, if none lies in the way of adsorption", "eV": {"r²SCAN+rVV10": -0.61, "HSE06-D3(BJ)": -0.57, "optB88-vdW": -0.64, "rev-vdW-DF2": -0.57, "ωB97M-V": -0.59}, "agreement": "The slab's 5 methods with dispersion agree on the sign, and span 0.07 eV, or 11% of r²SCAN+rVV10's value."}, "held_by": "1 hydrogen bond between its O and the face's H and 1 hydrogen bond between its H and the face's N", "shortest_distances_Å": {"its O to the face's H": 1.89, "its H to the face's N": 2.21}, "states": {"the surface alone": {"bonded_neighbours_Å": {"N72": "H90 1.01, Si69 1.72, Si59 1.73", "H87": "N68 1.01"}, "bader_charges_e": {"N72": -2.0, "H87": 0.43}, "gap_eV": {"r²SCAN+rVV10": 3.69, "HSE06-D3(BJ)": 4.8}, "band_edges_from_the_vacuum_eV": {"r²SCAN+rVV10": {"highest_filled": -6.64, "lowest_empty": -2.95}, "HSE06-D3(BJ)": {"highest_filled": -7.31, "lowest_empty": -2.51}}, "dipole_e_Å": -0.87}, "the free molecule": {"bonded_neighbours_Å": {"O122": "H123 0.96, H124 0.96", "H124": "O122 0.96"}, "bader_charges_e": {"O122": -1.14, "H124": 0.57}, "homo_lumo_gap_eV": {"r²SCAN+rVV10": 7.22, "HSE06-D3(BJ)": 7.97}}, "the bound molecule": {"bonded_neighbours_Å": {"N72": "H90 1.01, Si69 1.74, Si59 1.75", "H87": "N68 1.02", "O122": "H123 0.96, H124 0.97", "H124": "O122 0.97"}, "bader_charges_e": {"N72": -1.98, "H87": 0.5, "O122": -1.18, "H124": 0.6, "sum over the atoms from the gas": 0.0}, "gap_eV": {"r²SCAN+rVV10": 3.67, "HSE06-D3(BJ)": 4.81}, "dipole_e_Å": -0.78}}, "vibrations": {"method": "r²SCAN+rVV10, harmonic, with imaginary wavenumbers written as negative", "moving_atoms": "H3O", "zero_point_energy_less_the_reactants_eV": 0.08, "wavenumbers_per_cm": [3840, 3614, 3249, 1654, 1153, 633, 534, 351, 257, 165, 104, 79]}, "positions_Å": "Si59 -0.68 -2.29 12.43; N68 -3.36 0.32 12.86; Si69 1.53 -1.49 12.86; N72 0.24 -2.02 13.89; H87 -3.11 -0.01 13.80; H90 0.29 -2.67 14.66; O122 -1.97 -0.23 15.29; H123 -2.14 -0.66 16.13; H124 -1.19 -0.70 14.93"}, "reactions": [{"sort": "the group's replacement by the co-reactant", "equation": "C₂F₃O₂* + H₂O → CF₃COOH + OH*", "reacting_bonds": {"where_the_path's_search_began": "at a Si atom bonded to three N and one O, for the first molecule that was tried", "bonds_to_form": ["H123–O117", "O122–Si71"], "bonds_to_break": ["O122–H123", "O115–Si71"]}, "outcome": "One saddle was found on the path.", "doubts": ["Some of these results are doubtful; see the notes after them."], "values": [{"quantity": "barrier, from the bound molecule to the highest saddle", "eV": {"r²SCAN+rVV10": 0.69, "HSE06-D3(BJ)": 0.88, "optB88-vdW": 0.76, "rev-vdW-DF2": 0.74, "ωB97M-V": 0.84}, "agreement": "The slab's 5 methods with dispersion span 0.19 eV, or 28% of r²SCAN+rVV10's value."}, {"quantity": "energy of the highest saddle, from the reactants apart", "eV": {"r²SCAN+rVV10": 0.08, "HSE06-D3(BJ)": 0.31, "optB88-vdW": 0.12, "rev-vdW-DF2": 0.17, "ωB97M-V": 0.25}, "agreement": "The slab's 5 methods with dispersion agree on the sign, and span 0.23 eV, about a value near zero."}, {"quantity": "reaction energy with all the products on the surface, from the reactants apart", "eV": {"r²SCAN+rVV10": -0.81, "HSE06-D3(BJ)": -0.79, "optB88-vdW": -0.81, "rev-vdW-DF2": -0.77, "ωB97M-V": -0.74}, "agreement": "The slab's 5 methods with dispersion agree on the sign, and span 0.07 eV, or 9% of r²SCAN+rVV10's value."}, {"quantity": "reaction energy with the by-product in the gas, from the reactants apart", "eV": {"r²SCAN+rVV10": 0.01, "HSE06-D3(BJ)": -0.04, "optB88-vdW": 0.05, "rev-vdW-DF2": -0.06, "ωB97M-V": 0.06}, "agreement": "The slab's 5 methods with dispersion disagree on the sign, and span 0.12 eV."}, {"quantity": "desorption energy of the by-product, which includes the surface's relaxation afterwards, with no barrier searched for", "eV": {"r²SCAN+rVV10": 0.82, "HSE06-D3(BJ)": 0.75, "optB88-vdW": 0.86, "rev-vdW-DF2": 0.71, "ωB97M-V": 0.8}, "agreement": "The slab's 5 methods with dispersion agree on the sign, and span 0.15 eV, or 18% of r²SCAN+rVV10's value."}], "states": [{"state": "the path's start", "is": "a minimum", "energy_eV": -0.01, "lengths_Å": {"H123–O117": 1.52, "O122–Si71": 1.86, "O122–H123": 1.03, "O115–Si71": 1.83}}, {"state": "the saddle", "is": "a saddle", "energy_eV": 0.08, "lengths_Å": {"H123–O117": 1.21, "O122–Si71": 1.76, "O122–H123": 1.19, "O115–Si71": 1.97}, "angles_deg": {"O122–H123–O117": 159, "H123–O122–Si71": 117, "O115–Si71–O122": 81}, "imaginary_wavenumber_per_cm": 278, "bonded_neighbours_Å": {"Si71": "O122 1.76, O115 1.97, N70 1.79, N66 1.83, N58 1.85", "O115": "C116 1.25, Si71 1.97", "O117": "H123 1.21, C116 1.26", "O122": "H124 0.98, H123 1.19, Si71 1.76", "H123": "O122 1.19, O117 1.21"}, "bader_charges_e": {"Si71": 3.21, "O115": -1.31, "O117": -1.19, "O122": -1.4, "H123": 0.65}, "gap_eV": {"r²SCAN+rVV10": 3.13, "HSE06-D3(BJ)": 4.27}, "dipole_e_Å": -0.62}, {"state": "the path's end", "is": "a minimum", "energy_eV": -0.81, "lengths_Å": {"H123–O117": 0.99, "O122–Si71": 1.66, "O122–H123": 1.72, "O115–Si71": 4.69}, "bonded_neighbours_Å": {"Si71": "O122 1.66, N66 1.74, N70 1.77, N58 1.79", "O115": "C116 1.21", "O117": "H123 0.99, C116 1.31", "O122": "H124 0.97, Si71 1.66", "H123": "O117 0.99"}, "bader_charges_e": {"Si71": 3.21, "O115": -1.23, "O117": -1.2, "O122": -1.43, "H123": 0.66}, "gap_eV": {"r²SCAN+rVV10": 3.44, "HSE06-D3(BJ)": 4.59}, "dipole_e_Å": -0.78}, {"state": "the surface after the step", "is": "a minimum", "lengths_Å": {"O122–Si71": 1.63}, "bonded_neighbours_Å": {"Si71": "O122 1.63, N66 1.75, N70 1.78, N58 1.80", "O122": "H124 0.96, Si71 1.63"}, "bader_charges_e": {"Si71": 3.21, "O122": -1.44}, "gap_eV": {"r²SCAN+rVV10": 3.46, "HSE06-D3(BJ)": 4.6}, "band_edges_from_the_vacuum_eV": {"r²SCAN+rVV10": {"highest_filled": -6.27, "lowest_empty": -2.81}, "HSE06-D3(BJ)": {"highest_filled": -6.94, "lowest_empty": -2.33}}, "dipole_e_Å": -0.63}, {"state": "the leaving gas", "is": "a molecule of C₂HO₂F₃", "lengths_Å": {"H123–O117": 0.97}, "bonded_neighbours_Å": {"O115": "C116 1.19", "O117": "H123 0.97, C116 1.34", "H123": "O117 0.97"}, "bader_charges_e": {"O115": -1.18, "O117": -1.14, "H123": 0.61}, "homo_lumo_gap_eV": {"r²SCAN+rVV10": 5.75, "HSE06-D3(BJ)": 7.22}}], "vibrations_at_its_top": {"method": "r²SCAN+rVV10, harmonic, with imaginary wavenumbers written as negative", "moving_atoms": "C2H2F3O4Si", "zero_point_energy_less_the_reactants_eV": 0.04, "wavenumbers_per_cm": [3565, 1802, 1747, 1483, 1283, 1226, 1202, 1175, 1113, 1084, 882, 841, 783, 765, 700, 677, 600, 531, 518, 499, 463, 410, 407, 362, 302, 295, 237, 219, 204, 192, 150, 73, 62, 48, 16, -258]}, "positions_Å": {"the saddle": "N58 -0.24 1.43 12.24; N66 2.17 2.65 12.51; N70 2.33 -0.06 13.37; Si71 1.22 1.34 13.37; O115 -0.13 0.46 14.50; C116 -0.34 0.51 15.73; O117 0.33 1.13 16.60; C118 -1.64 -0.15 16.23; F119 -2.58 0.82 16.35; F120 -2.11 -1.05 15.36; F121 -1.48 -0.73 17.41; O122 1.56 2.18 14.88; H123 1.10 1.72 15.87; H124 2.50 2.42 14.94", "the surface after the step": "N58 -0.25 1.36 12.27; N66 2.22 2.69 12.54; N70 2.34 -0.02 13.32; Si71 1.27 1.39 13.23; O122 0.78 1.80 14.74; H124 1.46 1.71 15.42"}, "notes_on_the_results": {"doubts": ["The path's start lies 0.60 eV above the adsorbed complex. No path up to it was converged, so a higher saddle may lie there."]}}], "rates": {"about": "Rates are by transition-state theory, from each named method's energies on r²SCAN+rVV10's structures, with a value for each temperature. The spread is the range of the methods' logarithms. rev-vdW-DF2 and optB88-vdW are close kin, so their agreement shows little. Gases are ideal, with their translation, rigid rotation, symmetry number and spin. Calculated vibrations are r²SCAN+rVV10's harmonic ones, of the whole molecule and of the surface's light atoms that it engages. A small imaginary one counts as real, and any under 50 cm⁻¹ is raised to that. Every site is taken to cover 0.2 nm², to match the calculated one, to ignore its neighbours and to trap each molecule that strikes it while it's empty. Desorption follows from that by detailed balance. “At once” marks a constant over kT/h, about 10¹³ s⁻¹, where this theory fails and no spread is given. A reaction's rate is how fast an unreacted site is converted for good, if that were its only reaction. A layer's group that leaves as a molecule counts as lost only once it's in the gas. The rate includes the wait for a molecule, so it can't exceed the collisions, and methods that all reach that limit may still differ on the barrier. Tunnelling, other conformers and a weakly bound molecule's free gliding are left out, so the spread isn't the whole error. These are single steps on an ideal face, and not rates of growth.", "celsius": [150, 250, 350, 450], "gas_pressure_Pa": 10, "log10_collisions_with_a_site_per_second": [4.8, 4.7, 4.7, 4.7], "the_whole_molecule": {"vibrations": "calculated", "entropy_of_adsorption_J_per_mol_K_at_250_C_and_1_bar": -128, "desorption": {"log10_prefactor_per_second_at_250_C": 15.2, "arrhenius_activation_energy_eV_at_250_C": {"r²SCAN+rVV10": 0.5, "rev-vdW-DF2": 0.46, "optB88-vdW": 0.53, "HSE06-D3(BJ)": 0.47, "ωB97M-V": 0.48}, "log10_rate_constant_per_second": {"r²SCAN+rVV10": [9.2, 10.4, 11.1, 11.7], "rev-vdW-DF2": [9.7, 10.8, 11.5, 12.0], "optB88-vdW": [8.9, 10.1, 10.9, 11.5], "HSE06-D3(BJ)": [9.6, 10.7, 11.4, 11.9], "ωB97M-V": [9.5, 10.6, 11.3, 11.8], "spread": [0.8, 0.7, 0.6, 0.5]}}, "log10_share_of_sites_taken_if_it_did_not_react": {"r²SCAN+rVV10": [-4.4, -5.6, -6.4, -7.0], "rev-vdW-DF2": [-5.0, -6.1, -6.8, -7.3], "optB88-vdW": [-4.1, -5.4, -6.2, -6.8], "HSE06-D3(BJ)": [-4.9, -6.0, -6.7, -7.3], "ωB97M-V": [-4.7, -5.9, -6.6, -7.2], "spread": [0.9, 0.7, 0.6, 0.5]}}, "reactions": [{"equation": "C₂F₃O₂* + H₂O → CF₃COOH + OH*", "vibrations": "calculated", "over_its_transition_state_from_the_bound_molecule": {"log10_prefactor_per_second_at_250_C": 10.8, "arrhenius_activation_energy_eV_at_250_C": {"r²SCAN+rVV10": 0.6, "rev-vdW-DF2": 0.65, "optB88-vdW": 0.67, "HSE06-D3(BJ)": 0.8, "ωB97M-V": 0.75}, "log10_rate_constant_per_second": {"r²SCAN+rVV10": [3.7, 5.0, 6.0, 6.6], "rev-vdW-DF2": [3.0, 4.5, 5.5, 6.2], "optB88-vdW": [2.8, 4.3, 5.4, 6.1], "HSE06-D3(BJ)": [1.3, 3.1, 4.4, 5.2], "ωB97M-V": [1.9, 3.6, 4.7, 5.6], "spread": [2.4, 1.9, 1.6, 1.4]}}, "log10_reverse_rate_constant_per_second": {"r²SCAN+rVV10": [1.5, 3.4, 4.6, 5.5], "rev-vdW-DF2": [0.9, 2.8, 4.1, 5.1], "optB88-vdW": [1.0, 2.9, 4.2, 5.2], "HSE06-D3(BJ)": [-1.0, 1.3, 2.8, 4.0], "ωB97M-V": [0.2, 2.3, 3.7, 4.7], "spread": [2.5, 2.1, 1.8, 1.5]}, "desorption_of_its_by_product": {"log10_prefactor_per_second_at_250_C": 16.9, "arrhenius_activation_energy_eV_at_250_C": {"r²SCAN+rVV10": 0.72, "rev-vdW-DF2": 0.61, "optB88-vdW": 0.76, "HSE06-D3(BJ)": 0.65, "ωB97M-V": 0.7}, "log10_rate_constant_per_second": {"r²SCAN+rVV10": [8.3, 9.9, 11.0, 11.8], "rev-vdW-DF2": [9.6, 11.0, 11.9, 12.6], "optB88-vdW": [7.8, 9.5, 10.7, 11.5], "HSE06-D3(BJ)": [9.1, 10.6, 11.6, 12.3], "ωB97M-V": [8.5, 10.1, 11.2, 11.9], "spread": [1.8, 1.5, 1.2, 1.1]}}, "log10_chance_that_a_colliding_molecule_reacts_before_it_leaves": {"r²SCAN+rVV10": [-5.5, -5.3, -5.2, -5.1], "rev-vdW-DF2": [-6.7, -6.3, -6.0, -5.7], "optB88-vdW": [-6.1, -5.8, -5.6, -5.4], "HSE06-D3(BJ)": [-8.3, -7.6, -7.1, -6.7], "ωB97M-V": [-7.6, -7.0, -6.6, -6.3], "spread": [2.8, 2.3, 1.9, 1.6]}, "log10_rate_per_site_per_second": {"r²SCAN+rVV10": [-0.8, -0.6, -0.5, -0.4], "rev-vdW-DF2": [-1.9, -1.6, -1.3, -1.1], "optB88-vdW": [-1.3, -1.0, -0.9, -0.7], "HSE06-D3(BJ)": [-3.6, -2.9, -2.4, -2.0], "ωB97M-V": [-2.9, -2.3, -1.9, -1.6], "spread": [2.8, 2.3, 1.9, 1.6]}}]}, "notes_on_the_results": {"doubts": ["The layer is crowded, in that its weakest molecule gains 0.5 eV less than a lone one in r²SCAN+rVV10. Any one molecule's loss can relieve that, so a fast loss may only thin the layer."]}, "run_times": ["r²SCAN+rVV10 relaxation, with the learned potential PET-MAD choosing the steps, 5 runs (116 to 124 atoms): 43 to 147 s each on 16 vCPUs (AMD EPYC, Intel Xeon).", "r²SCAN+rVV10 single point, with a search for lower electronic states, 8 runs (116 to 124 atoms): 49 to 191 s each on 16 vCPUs (AMD EPYC, Intel Xeon).", "r²SCAN+rVV10 relaxation of a molecule in the DFT code, with the learned potential PET-MAD choosing the steps, 2 runs (3 to 8 atoms): 14 to 22 s each on 8 vCPUs (AMD EPYC).", "r²SCAN+rVV10 single point of a molecule in the DFT code, with a search for lower electronic states, 2 runs (3 to 8 atoms): 15 to 19 s each on 8 vCPUs (AMD EPYC).", "search for the step's paths with the learned potential PET-MAD and D3(BJ) (124 atoms): 6,264 s on 32 vCPUs (AMD EPYC).", "r²SCAN+rVV10 search for saddles and their ends in the DFT code, with the learned potential PET-MAD choosing the steps (124 atoms): 801 s on 16 vCPUs (AMD EPYC).", "anneals by molecular dynamics, and relaxations with a learned potential, and not DFT (116 atoms): 47 s on one shared H100.", "rev-vdW-DF2 single point of a molecule in the DFT code, with a search for lower electronic states, 2 runs (3 to 8 atoms): 12 to 36 s each on 8 vCPUs (AMD EPYC).", "optB88-vdW single point of a molecule in the DFT code, with a search for lower electronic states, 2 runs (3 to 8 atoms): 11 to 35 s each on 8 vCPUs (AMD EPYC).", "HSE06-D3(BJ) single point of a molecule in the DFT code, with a search for lower electronic states, 2 runs (3 to 8 atoms): 21 to 42 s each on 8 vCPUs (AMD EPYC).", "ωB97M-V single point of a molecule in the DFT code, with a search for lower electronic states, 2 runs (3 to 8 atoms): 52 to 75 s each on 8 vCPUs (AMD EPYC).", "rev-vdW-DF2 single point, with a search for lower electronic states (121 atoms): 39 s on 16 vCPUs (AMD EPYC).", "optB88-vdW single point, with a search for lower electronic states (121 atoms): 33 s on 16 vCPUs (AMD EPYC).", "HSE06-D3(BJ) single point, with a search for lower electronic states (121 atoms): 15 s on one H100.", "ωB97M-V single point, with a search for lower electronic states (121 atoms): 34 s on one H100.", "rev-vdW-DF2 single points on 4 structures in the DFT code, with a search for lower electronic states (124 atoms): 196 s on 16 vCPUs (Intel Xeon).", "optB88-vdW single points on 4 structures in the DFT code, with a search for lower electronic states (124 atoms): 173 s on 16 vCPUs (AMD EPYC).", "HSE06-D3(BJ) single points on 4 structures in the DFT code, with a search for lower electronic states (124 atoms): 1,451 s on 16 vCPUs (Intel Xeon).", "ωB97M-V single points on 4 structures in the DFT code, with a search for lower electronic states (124 atoms): 2,772 s on 16 vCPUs (Intel Xeon).", "r²SCAN+rVV10 force constants by finite differences in the DFT code, 8 runs (116 to 124 atoms): 66 to 1,517 s each on 16 vCPUs (AMD EPYC, Intel Xeon).", "r²SCAN+rVV10 force constants by finite differences in the DFT code, 2 runs (3 to 8 atoms): 36 to 187 s each on 8 vCPUs (AMD EPYC)."]}